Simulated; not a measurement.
{"formula": "La2AgSnSe5", "space_group": "Cmc2_1", "property": "orbital make-up of the electronic states", "method": {"name": "r²SCAN+rVV10, with Löwdin's projections of the states", "program": "our DFT code", "known_error": "In our tests on 61 crystals, our DFT code and VASP agreed within 0.05 eV on a centre and 1 point on a share nine times in ten, but another choice of orbitals often changes a share by 10 to 60% of itself, and typically moves a centre by 0.1 eV, or by 0.3 for an early metal's d and 0.7 for a metal's p."}, "notes": ["Our DFT code projects the states on free atoms' orbitals, made orthogonal by Löwdin's method, and our own script averages over energy, so counts and shares are approximate.", "A shell's centre is the mean energy of the middle 80% of its filled states, over all its element's atoms, and its marks are the means around their 10% and 90% points. Its count includes its share of the bonds, so a formally empty shell has one too.", "Energies are from the Fermi level, and states are counted down to −12 eV, or −17 for La 5d, Sn 5s, Sn 5p and Se 4p. A shell may have gaps between its marks, so its centre is a mean and needn't be a level. Weight in a distant band can pull a mark far out, and the centre too.", "Densities of states are of both spins, and are converged to about 5%, except beside narrow peaks and in dips. Those at the Fermi level are averaged over about 0.1 eV, so beside a steep edge they take in its tail.", "The rest of the states lies in shells that aren't named, such as most elements' outer s, or in no orbital, as between the atoms. Most metals' empty p shells aren't projected on, so their neighbours' counts and shares take in part of that weight.", "The d shell of La is wide enough to take in part of the neighbours' states, so its weight in the filled states and at the Fermi level can be too high.", "The f shell of La is empty in the free atom, so its count is mixed in from other states, and its weight in the filled states and at the Fermi level depends much on the projection.", "These states are calculated without spin–orbit coupling, which would split Se 4p and Sn 5p."], "values": {"filled_shells": {"Ag 4d": {"electrons_per_atom": 9.7, "centre_eV": -4.19, "lower_mark_eV": -5.2, "upper_mark_eV": -2.1}, "La 5d": {"electrons_per_atom": 1.8, "centre_eV": null, "lower_mark_eV": null, "upper_mark_eV": -1.3}, "La 4f": {"electrons_per_atom": 0.2, "centre_eV": -2.03, "lower_mark_eV": -3.8, "upper_mark_eV": -0.5}, "Sn 5s": {"electrons_per_atom": 1.6, "centre_eV": -6.33, "lower_mark_eV": -10.3, "upper_mark_eV": -0.6}, "Sn 5p": {"electrons_per_atom": 1.8, "centre_eV": null, "lower_mark_eV": null, "upper_mark_eV": -2.0}, "Se 4p": {"electrons_per_atom": 4.6, "centre_eV": -2.95, "lower_mark_eV": -5.2, "upper_mark_eV": -1.1}}, "states_at_the_fermi_level_per_eV_per_atom": 0.34, "mean_states_per_eV_per_atom_in_ranges_from_the_fermi_level": {"−1.5 to 0 eV": 0.42, "−0.3 to 0 eV": 0.29, "0 to 0.3 eV": 0.29, "0 to 1.5 eV": 0.13}, "shares_at_the_fermi_level_percent": {"Se 4p": 54, "Sn 5s": 20, "La 5d": 9, "La 4f": 4, "Ag 4d": 4, "Sn 5p": 2, "the rest": 5}, "states_at_the_fermi_level_per_eV_per_atom_of_its_element": {"Ag 4d": 0.13, "La 5d": 0.14, "La 4f": 0.069, "Sn 5s": 0.62, "Sn 5p": 0.064, "Se 4p": 0.33}}, "structure": {"cell": {"a": 4.169, "b": 17.696, "c": 12.481}, "sites": [["Ag", "4a", 0, 0.0053, 0], ["La", "4a", 0, 0.3772, 0.1763], ["La", "4a", 0, 0.3868, 0.7944], ["Sn", "4a", 0, 0.3076, 0.4776], ["Se", "4a", 0, 0.0028, 0.2024], ["Se", "4a", 0, 0.1475, 0.4816], ["Se", "4a", 0, 0.2001, 0.1411], ["Se", "4a", 0, 0.2131, 0.8183], ["Se", "4a", 0, 0.4511, 0.4026]], "relaxed_in": "r²SCAN+rVV10", "starting_structure": "a calculated one from the Alexandria database"}, "ground_state": {"method": "r²SCAN+rVV10", "program": "our DFT code", "energy_above_hull_meV_per_atom": 97, "magnetic_order": "none"}, "notes_on_the_results": {"notes": ["Part of La 5d lies far down, among the s bands, which pull its lower mark down to −11.4 eV, and can pull its centre too, which comes out at −3.71 eV, so neither is given as a value.", "Part of Sn 5p lies far down, among the s bands, which pull its lower mark down to −13.1 eV, and can pull its centre too, which comes out at −5.01 eV, so neither is given as a value.", "Within 1.5 eV of the Fermi level the density of states, per eV and atom and averaged over about 0.1 eV, is highest (0.75) at −1.40 eV. Unaveraged, it is under 0.002, as in a gap or a very light band, from about +0.53 to +0.88 eV."]}, "run_times": {"this_property": ["Our DFT code, r²SCAN+rVV10 single point with density of states (18 atoms, 243 k-points, 1,536-point k-mesh for the density of states): 8.1 min on 16 vCPUs (Intel Xeon)."]}}